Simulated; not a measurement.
{"formula": "NiRhSn2", "space_group": "Pnnm", "property": "relaxed structure and formation energy", "method": {"name": "r²SCAN", "program": "dft", "known_error": "On alloys and other crystals with few anions or none in our tests, it missed measured formation enthalpies by 0.05 eV per atom and volumes by 1.5% on average. Its competing phases and elements may have used any of our builds. Put on one zero, their energies agreed within 0.13 meV per atom in nine of ten, but about one magnetic run in fifty ended in another state."}, "notes": ["A learned potential took the relaxation's first steps, and DFT finished it. No distortion of lower symmetry was looked for, except any that an order of spins or orbitals brings, so the crystal may be unstable against one.", "The values with spin–orbit coupling rest on a further run, with no atom moved. All the others leave it out.", "The hull is built from a list of measured and predicted phases of these elements, in the same method. Most of those were relaxed by a learned potential and then loosely by DFT, which in a few left the potential's cell as it was.", "In our tests the cohesive energies of 22 transition metals missed by 0.4 eV per atom on average, and a compound carries its elements' errors in proportion.", "The states at the Fermi level are averaged over about 0.1 eV.", "The formation energy is relative to ferromagnetic fcc Ni, fcc Rh and grey Sn.", "Our list of phases has no other structure of this formula, so none was compared.", "r²SCAN puts grey tin, the reference for Sn, about 0.1 eV per atom too far below white tin, the metal (against the real difference in Mehl et al., arXiv:2010.07168). So a metal's formation energy can be about 0.1 eV too high for each Sn atom, as our fit to measured intermetallics also finds, with a wide scatter. That changes its energy above the hull only where elemental Sn is a competing phase."], "structure": {"cell": {"a": 5.34, "b": 6.941, "c": 3.927}, "sites": [["Ni", "2a", 0, 0, 0], ["Rh", "2d", 0, 0.5, 0.5], ["Sn", "4g", 0.2556, 0.3313, 0]], "relaxed_in": "r²SCAN", "before_relaxation": {"source": "a calculated one from the Alexandria database", "space_group": "Pnnm", "cell": {"a": 5.389, "b": 7.035, "c": 3.961}, "sites": [["Ni", "2a", 0, 0, 0], ["Rh", "2d", 0, 0.5, 0.5], ["Sn", "4g", 0.2563, 0.3308, 0]]}}, "values": {"formation_energy_eV_per_atom": -0.339, "energy_above_hull_meV_per_atom": 20, "cohesive_energy_eV_per_atom": 4.49, "band_gap_eV": 0.0, "states_at_fermi_level_per_eV_per_atom": 0.44, "unenhanced_sommerfeld_coefficient_mJ_per_K2_per_mol_of_atoms": 1.03, "density_g_per_cm3": 9.11, "volume_Å3_per_atom": 18.19, "magnetic_order": "none", "formation_energy_with_spin_orbit_eV_per_atom": -0.336, "band_gap_with_spin_orbit_eV": 0.0, "states_at_fermi_level_with_spin_orbit_per_eV_per_atom": 0.44, "dimensions_of_bonding": 3, "is_polar": false, "nearest_neighbours_Å": {"Ni–Sn": 2.63, "Rh–Sn": 2.64}, "neighbours": {"Ni": "6 Sn (4 at 2.63 and 2 at 2.67 Å) and 2 Rh at 2.67 Å", "Rh": "6 Sn (2 at 2.64 and 4 at 2.66 Å) and 2 Ni at 2.67 Å", "Sn": "3 Ni (2 at 2.63 and 1 at 2.67 Å) and 3 Rh (1 at 2.64 and 2 at 2.66 Å)"}, "shortest_distances_of_other_pairs_Å": {"Sn–Sn": 3.5, "Ni–Ni": 3.93, "Rh–Rh": 3.93}, "lowest_mixture_of_other_formulas": [{"formula": "Ni6Sn5", "space_group": "C2/c", "share_of_atoms": 0.458, "formation_energy_eV_per_atom": -0.226, "structure_is_from": "our own calculations"}, {"formula": "RhSn", "space_group": "Pnma", "share_of_atoms": 0.292, "formation_energy_eV_per_atom": -0.488, "structure_is_by_analogy": true}, {"formula": "Rh5Sn7", "space_group": "I4mm", "share_of_atoms": 0.25, "formation_energy_eV_per_atom": -0.453, "structure_is_by_analogy": true}], "energy_above_that_mixture_meV_per_atom": 20}, "notes_on_the_results": {"notes": ["The RhSn in the mixture lies 27 meV per atom below a measured form, which is in space group P2_13 (COD 1538742).", "The relaxed crystal is itself among the listed phases, one from Alexandria.", "No lower state came from starting with parallel or opposed spins."]}, "run_times": {"relaxation_and_ground_state": ["The learned potential PET-OMat, first guess at the structure, which DFT may not use (8 atoms): 9 s on 4 vCPUs (AMD EPYC).", "r²SCAN single point, 9 runs (8 atoms): from 8 s (256 k-points, light settings) to 24 s (630 k-points) on 4 vCPUs (AMD EPYC), summing to 2.1 min.", "r²SCAN single point, 4 runs (16 atoms, spin-polarised, light settings): from 14 s (128 k-points) to 17 s (112 k-points) on 16 vCPUs (AMD EPYC), summing to 60 s.", "r²SCAN relaxation (8 atoms, 280 k-points, 5 steps): 9 s on 16 vCPUs (AMD EPYC).", "r²SCAN single point with band energies (8 atoms, 280 k-points, bands at 270 k-points): 11 s on 16 vCPUs (AMD EPYC).", "r²SCAN single point with density of states (8 atoms, 180 k-points, 1,440-point k-mesh for the density of states): 5 s on 16 vCPUs (AMD EPYC).", "r²SCAN+SOC single point with density of states (8 atoms, 180 k-points, 1,440-point k-mesh for the density of states): 19 s on 16 vCPUs (AMD EPYC).", "Together these used 37 vCPU-minutes."]}}